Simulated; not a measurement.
{"formula": "C21H17N", "space_group": "P-1", "property": "spin–orbit splittings at the band edges", "method": {"name": "r²SCAN with spin–orbit coupling", "program": "dft", "known_error": "In our tests on 11 semiconductors with no atom heavier than tellurium, r²SCAN's split-off energies were typically 5% under the measured ones (in Carrier and Wei, arXiv:cond-mat/0403409), while its gaps are usually too narrow, and its spin splittings have had only one test against measurement (Sakano et al., arXiv:1205.3005)."}, "notes": ["The bands, and so the gap, were made self-consistent with spin–orbit coupling, with no atom moved.", "The crystal has an inversion, which with time reversal keeps every level twofold, so no band's spins are split.", "Coordinates of k are in the reciprocal axes of the conventional cell.", "The remaining notes are on the crystal's structure and ground state.", "In a crystal of molecules, the gap in r²SCAN+rVV10 was typically 35 to 45% narrower than by G₀W₀ in our tests."], "structure": {"cell": {"a": 8.391, "b": 8.765, "c": 10.205, "alpha": 79.03, "beta": 79.49, "gamma": 89.39}, "sites": [["C", "2i", 0.0094, 0.2361, 0.4879], ["C", "2i", 0.0269, 0.7378, 0.6436], ["C", "2i", 0.0818, 0.365, 0.2415], ["C", "2i", 0.0909, 0.8628, 0.4076], ["C", "2i", 0.1569, 0.3103, 0.5153], ["C", "2i", 0.1616, 0.814, 0.6655], ["C", "2i", 0.2005, 0.9283, 0.0258], ["C", "2i", 0.2045, 0.7678, 0.0704], ["C", "2i", 0.2282, 0.9349, 0.4299], ["C", "2i", 0.2623, 0.9119, 0.5607], ["C", "2i", 0.2596, 0.2911, 0.8726], ["C", "2i", 0.3116, 0.434, 0.7905], ["C", "2i", 0.3205, 0.9984, 0.9201], ["C", "2i", 0.3261, 0.6798, 0.0108], ["C", "2i", 0.3474, 0.1607, 0.8505], ["C", "2i", 0.4472, 0.9866, 0.2498], ["C", "2i", 0.4435, 0.9097, 0.8606], ["C", "2i", 0.4473, 0.7507, 0.9048], ["C", "2i", 0.4492, 0.4462, 0.6892], ["C", "2i", 0.4618, 0.6848, 0.3333], ["C", "2i", 0.4865, 0.1719, 0.7476], ["H", "2i", 0.0265, 0.3908, 0.151], ["H", "2i", 0.0609, 0.8866, 0.3069], ["H", "2i", 0.1105, 0.4749, 0.2688], ["H", "2i", 0.1061, 0.9961, 0.0736], ["H", "2i", 0.1121, 0.7109, 0.1533], ["H", "2i", 0.1503, 0.4374, 0.4971], ["H", "2i", 0.1723, 0.2705, 0.6199], ["H", "2i", 0.1527, 0.2822, 0.9518], ["H", "2i", 0.1969, 0.3081, 0.2154], ["H", "2i", 0.1883, 0.7975, 0.7674], ["H", "2i", 0.2656, 0.2813, 0.4483], ["H", "2i", 0.2444, 0.5374, 0.8046], ["H", "2i", 0.3265, 0.5553, 0.0473], ["H", "2i", 0.3667, 0.9705, 0.5792], ["H", "2i", 0.3552, 0.6738, 0.4124], ["H", "2i", 0.4589, 0.3171, 0.1434], ["H", "2i", 0.4868, 0.5589, 0.6265], ["N", "2i", 0.3258, 0.037, 0.3233]], "relaxed_in": "r²SCAN+rVV10", "starting_structure": "a measured one from the Crystallography Open Database"}, "values": {"r²SCAN_gap_without_the_coupling_eV": 2.05, "r²SCAN_gap_with_the_coupling_eV": 2.05, "valence_top_at": "near k = (0.42, 0, 0.58)", "conduction_bottom_at": "near k = (0.06, 0.04, −0.23)", "valence_spin_splitting_meV": 0, "valence_spin_splitting_coefficient_α_eV_Å": 0, "conduction_spin_splitting_meV": 0, "conduction_spin_splitting_coefficient_α_eV_Å": 0}, "ground_state": {"method": "r²SCAN+rVV10", "program": "dft", "energy_above_hull_meV_per_atom": 158, "magnetic_order": "none"}, "notes_on_the_results": {"notes": ["Without the coupling, neither edge is a threefold level that lies clear of the other bands, so no split-off energy is given."]}, "run_times": {"this_property": ["r²SCAN single point, 2 runs (78 atoms): 9 s (18 k-points) and 15 s (60 k-points) on 16 vCPUs (AMD EPYC).", "r²SCAN single point with band energies, 2 runs (78 atoms, 18 k-points): 23 s (bands at 46 k-points) and 33 s (bands at 95 k-points) on 16 vCPUs.", "r²SCAN+SOC single point with band energies (78 atoms, 18 k-points, with a search for the band edges over many further k-points): 25 s on 16 vCPUs (AMD EPYC).", "Together these used 28 vCPU-minutes."]}}